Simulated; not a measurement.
{"formula": "Ca2LaZn2", "space_group": "P4/mbm", "property": "electric field gradients and quadrupole couplings", "method": {"name": "r²SCAN", "program": "dft", "known_error": "In our tests on 74 crystals, 83 quadrupole couplings of various elements lay typically 10% from the measured ones, and within 25% four times in five, though small ones can be far off."}, "notes": ["The gradients are for atoms at rest. Vzz is the tensor's principal value of largest size. A coupling is the size of eQVzz/h, for the isotope's tabulated quadrupole moment Q (Stone, IAEA, INDC(NDS)-0833, 2021)."], "caution": "Some of these results are doubtful; see the notes after them.", "structure": {"cell": {"a": 7.594, "c": 4.99}, "sites": [["Ca", "4g", 0.17, 0.67, 0], ["La", "2b", 0, 0, 0.5], ["Zn", "4h", 0.386, 0.886, 0.5]], "relaxed_in": "r²SCAN", "starting_structure": "a calculated one from the Alexandria database"}, "values": {"sites": {"Ca": {"Vzz_1e21_V_per_m2": -1.17, "asymmetry": 0.94, "isotope": "43Ca", "quadrupole_coupling_size_MHz": 1.15, "highest_NQR_line_MHz": 0.223}, "La": {"Vzz_1e21_V_per_m2": 4.96, "asymmetry": 0.0, "Vzz_axis": "along c", "isotope": "139La", "quadrupole_coupling_size_MHz": 24.7, "highest_NQR_line_MHz": 5.29}, "Zn": {"Vzz_1e21_V_per_m2": -3.84, "asymmetry": 0.75, "isotope": "67Zn", "quadrupole_coupling_size_MHz": 11.3, "highest_NQR_line_MHz": 3.12}}}, "ground_state": {"method": "r²SCAN", "program": "dft", "energy_above_hull_meV_per_atom": 60, "magnetic_order": "none"}, "notes_on_the_results": {"notes": ["At Ca and Zn, a coarser mesh of k-points may change the gradient by up to a quarter, or by 0.04 × 10²¹ V/m² where it is small.", "Where the asymmetry is near 1, Vzz's sign and axis say little."]}, "run_times": {"this_property": ["r²SCAN single point with electric field gradients, 2 runs (10 atoms): 17 s (648 k-points) and 25 s (1,408 k-points) on 16 vCPUs (Intel Xeon)."]}}